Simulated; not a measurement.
{"formula": "Na3Ag5Br8", "space_group": "R-3m", "property": "Bader charges", "method": {"name": "r²SCAN+rVV10, with Bader's analysis of the density", "program": "our DFT code", "known_error": "In our tests on over 100 crystals, our DFT code's and VASP's mean charges of an element differed by 0.01 e in the median, and by about 0.3 e at most, in perchlorates, where our DFT code's match a calculation with all the electrons."}, "notes": ["Sites are numbered by element in the order of the structure's list, and are given only where an element's atoms differ by 0.05 e or more.", "A Bader charge is not an oxidation state: in a salt it's usually smaller, and in an alloy it also counts how the atoms share the space.", "Our own script averages the atoms' charges, and gives any maximum of the density on a bond between two like atoms of a non-metal or metalloid to those atoms.", "The remaining notes are on the crystal's structure and ground state.", "r²SCAN+rVV10 puts Cu's and Ag's filled d levels too high, so such a compound's gap is typically 1 to 2 eV too narrow, and can close."], "structure": {"cell": {"a": 8.222, "c": 19.924}, "sites": [["Na", "9d", 0.5, 0, 0.5], ["Ag", "3a", 0, 0, 0], ["Ag", "3b", 0, 0, 0.5], ["Ag", "9e", 0.5, 0, 0], ["Br", "6c", 0, 0, 0.2517], ["Br", "18h", 0.1652, 0.8348, 0.5849]], "relaxed_in": "r²SCAN+rVV10", "starting_structure": "a calculated one from the Alexandria database"}, "values": {"mean_charges_e": {"Na": 0.87, "Ag": 0.53, "Br": -0.66}, "charges_of_unlike_sites_e": {"Br1": -0.7, "Br2": -0.64}, "mean_basin_volumes_Å3": {"Na": 9.3, "Ag": 20.0, "Br": 32.6}}, "ground_state": {"method": "r²SCAN+rVV10", "program": "our DFT code", "energy_above_hull_meV_per_atom": 13, "magnetic_order": "none"}, "run_times": {"this_property": ["Our DFT code, r²SCAN+rVV10 single point with Bader charges (16 atoms, 5×5×5 k-mesh): 52 s on 4 vCPUs (Intel Xeon)."]}}